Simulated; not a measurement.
{"material": "amorphous Al₁O₀.₃₃N₀.₇₈ on monolayer MoS₂", "family": "amorphous insulators on monolayer channels", "design": {"channel": "MoS2", "host": "Al", "guest": null, "share": 0.3, "nitrogen": 0.7}, "what": "one periodic stack of amorphous Al₁O₀.₃₃N₀.₇₈ and monolayer MoS₂, with two interfaces", "formula": "Al72Mo12H8N58O25S24", "method": "A stack is periodic, with one perfect trigonal prismatic sheet of 12 formula units between the two faces of a film of the insulator. The film was melted and quenched alone by the learned potential PET-MAD, with every mass set to 25 u, and four hydrogens on each face, which extra anions balance (two H₂O in an oxide). Restraints kept it within 21 Å, the anions apart, and each hydrogen on an anion near its face. That potential, with D3's dispersion, laid the sheet on the film and set the stack's height. Then r²SCAN+rVV10 relaxed its atoms for up to about eight steps at Γ, and r²SCAN at one other k-point lined up the sheet and the film's middle by the potentials at their atoms. The insulator's edges are medians over 6 cells of the glass alone, which PET-MAD quenched and r²SCAN relaxed. They are from PBE0 with 1/ε∞ of exact exchange, in one snapshot of PET-MAD's zero-point and 300 K vibrations. The sheet is cut from the 2H crystal, as r²SCAN+rVV10 relaxes that. Its edges are the free sheet's in HSE06, each moved as spin–orbit coupling moves r²SCAN's. The code is our DFT code, but for the crystal, the spin–orbit shifts and the glass's ε∞, which are VASP's.", "check_against_measurements": {"summary": "This method failed its check, against 20 barriers for holes by photoemission on MoS₂ and WS₂ of one or more layers. A change of insulator was 1.31 eV off (root mean square), where 0.5 was allowed and predicting no change gives 1.28. The values were 1.0 eV off, and the worst, one each of TiO₂ and ZnO, 2.5 eV. Three changes of channel on silica were 0.95 eV off, against 0.57. Six conduction edges by internal photoemission were from 0.4 eV too low to 1.4 eV too high. These figures are from before hydrogen was tethered to the anions in the melt. The channel's gap, which the barrier for electrons subtracts, is unchecked, as are the density, the permittivity and the bonds.", "properties": {}}, "caveats": ["The barriers rest on the dipoles of the film's faces, which the potential and the assumed amount of hydrogen set, and the standard errors leave that out. The potential feels no long-range field, and nothing keeps a film unpolarised. So a stack's barriers are for the film's middle, between faces whose own can differ by 2 eV. An insulator that is grown on a sheet may meet it quite differently, and its screening of the sheet's gap isn't included.", "A stack has a gap if r²SCAN gives it over 0.3 eV at its one k-point. The others are averaged in, and the mean is unsound if they are the majority.", "By our own rule, a cell is partly crystallised if its cations' strongest Bragg peak is over half a perfect crystal's. Glassy ones have 0.15 to 0.4 of it, and some lie between.", "The hybrid's gaps of these glasses can miss those of real films by about 2 eV either way. Silica's is 9.9 eV against a measured 8.9 (Afanas'ev and Stesmans, 2000).", "The quick quench leaves defects in some films, such as molecules of water, or silicon with under four anions."], "this_stack": {"electron_barrier_ev": 1.767, "hole_barrier_ev": 0.508, "r2scan_gap_at_one_k_point_ev": 0.877}, "mean_of_all_stacks": {"electron_barrier_ev": 1.55, "hole_barrier_ev": 0.725, "percent_with_a_gap": 93.75}, "partly_crystallised": false, "strongest_bragg_peak_of_the_cations": 0.184, "closest_pair_across_without_hydrogen": {"atoms": "S–N", "angstrom": 3.02}, "hydrogens_on_no_anion": 0, "oxygens_with_two_or_more_hydrogens": 0, "quench_ps": 14.4, "structure_from_learned_potential": {"lattice_angstrom": [[11.0, 0.0, 0.0], [-5.5, 9.526, 0.0], [0.0, 0.0, 25.228]], "sites_fractional": [["Mo", 0.1602, 0.6757, 0.0497], ["S", 0.8249, 0.3401, 0.9887], ["S", 0.8276, 0.3414, 0.1122], ["Mo", 0.327, 0.0081, 0.0508], ["S", 0.9888, 0.6736, 0.9897], ["S", 0.9929, 0.6734, 0.1121], ["Mo", 0.1586, 0.1732, 0.0495], ["S", 0.8269, 0.8417, 0.9888], ["S", 0.8263, 0.8409, 0.1125], ["Mo", 0.3267, 0.5079, 0.0487], ["S", 0.992, 0.173, 0.9882], ["S", 0.9942, 0.1756, 0.1118], ["Mo", 0.4948, 0.8416, 0.051], ["S", 0.1593, 0.5072, 0.9879], ["S", 0.1616, 0.5104, 0.1093], ["Mo", 0.4919, 0.3404, 0.0503], ["S", 0.16, 0.0061, 0.9886], ["S", 0.1597, 0.0079, 0.1118], ["Mo", 0.66, 0.6744, 0.0504], ["S", 0.3257, 0.3392, 0.9876], ["S", 0.3229, 0.3414, 0.1102], ["Mo", 0.8271, 0.0079, 0.0508], ["S", 0.495, 0.6758, 0.9885], ["S", 0.4919, 0.6728, 0.1118], ["Mo", 0.6597, 0.1745, 0.051], ["S", 0.3311, 0.8449, 0.9898], ["S", 0.327, 0.841, 0.1122], ["Mo", 0.8251, 0.5064, 0.0506], ["S", 0.4934, 0.174, 0.9889], ["S", 0.492, 0.1744, 0.1127], ["Mo", 0.9924, 0.8408, 0.0507], ["S", 0.6588, 0.5069, 0.9887], ["S", 0.6596, 0.5081, 0.1119], ["Mo", 0.9929, 0.3407, 0.0496], ["S", 0.661, 0.0087, 0.9893], ["S", 0.6607, 0.0086, 0.1128], ["Al", 0.5147, 0.1386, 0.8287], ["N", 0.4382, 0.5967, 0.4021], ["N", 0.7269, 0.4803, 0.6392], ["N", 0.929, 0.1111, 0.4212], ["Al", 0.7472, 0.4763, 0.8231], ["Al", 0.7656, 0.7843, 0.2858], ["Al", 0.7641, 0.1774, 0.6458], ["N", 0.4251, 0.242, 0.3177], ["N", 0.3981, 0.6564, 0.6947], ["Al", 0.4995, 0.0948, 0.4636], ["N", 0.3066, 0.4615, 0.3136], ["N", 0.1817, 0.7527, 0.2391], ["Al", 0.2365, 0.0958, 0.3167], ["O", 0.8669, 0.8969, 0.3429], ["N", 0.0931, 0.416, 0.2238], ["O", 0.2196, 0.5067, 0.5948], ["N", 0.3569, 0.4298, 0.5045], ["Al", 0.5268, 0.7434, 0.4487], ["N", 0.0213, 0.8004, 0.6615], ["Al", 0.0277, 0.341, 0.7241], ["N", 0.3441, 0.9915, 0.8463], ["N", 0.6525, 0.9042, 0.4181], ["Al", 0.8702, 0.8009, 0.838], ["N", 0.7996, 0.0174, 0.529], ["N", 0.1559, 0.7008, 0.8894], ["N", 0.6837, 0.1302, 0.8363], ["Al", 0.6089, 0.9668, 0.2726], ["N", 0.6139, 0.6548, 0.4862], ["Al", 0.4116, 0.6338, 0.8223], ["N", 0.7173, 0.9771, 0.6488], ["Al", 0.7034, 0.8815, 0.5816], ["Al", 0.258, 0.4991, 0.3821], ["Al", 0.0867, 0.5688, 0.2437], ["Al", 0.0379, 0.3709, 0.6037], ["O", 0.3631, 0.4685, 0.859], ["Al", 0.1156, 0.1642, 0.4318], ["O", 0.0019, 0.041, 0.6079], ["Al", 0.0989, 0.9332, 0.489], ["N", 0.4558, 0.0157, 0.5338], ["N", 0.9627, 0.2484, 0.6567], ["N", 0.8952, 0.2036, 0.7702], ["O", 0.1515, 0.362, 0.4299], ["N", 0.6019, 0.4222, 0.4087], ["Al", 0.2329, 0.2027, 0.7456], ["Al", 0.3341, 0.2496, 0.5181], ["O", 0.3943, 0.7758, 0.4761], ["Al", 0.7037, 0.5093, 0.3464], ["Al", 0.2255, 0.6418, 0.7316], ["Al", 0.149, 0.6151, 0.566], ["Al", 0.5491, 0.31, 0.7482], ["N", 0.137, 0.1235, 0.5007], ["N", 0.4829, 0.0464, 0.2592], ["Al", 0.6954, 0.1341, 0.7563], ["N", 0.4981, 0.806, 0.8602], ["Al", 0.9153, 0.0651, 0.6631], ["Al", 0.489, 0.3583, 0.6349], ["N", 0.798, 0.7655, 0.5793], ["Al", 0.3491, 0.0026, 0.721], ["N", 0.4208, 0.3305, 0.7065], ["O", 0.13, 0.9195, 0.5577], ["Al", 0.4513, 0.4153, 0.2851], ["N", 0.4135, 0.1992, 0.4674], ["N", 0.2099, 0.9114, 0.3239], ["Al", 0.1052, 0.8583, 0.2604], ["Al", 0.8063, 0.958, 0.4604], ["Al", 0.4171, 0.8392, 0.546], ["N", 0.2111, 0.1149, 0.3871], ["N", 0.7211, 0.6209, 0.8438], ["N", 0.5092, 0.7515, 0.5725], ["N", 0.6153, 0.601, 0.3061], ["N", 0.7051, 0.1006, 0.3283], ["Al", 0.3895, 0.4886, 0.7245], ["Al", 0.9588, 0.0826, 0.7894], ["O", 0.3235, 0.0053, 0.6501], ["O", 0.2689, 0.8139, 0.7143], ["Al", 0.3192, 0.0136, 0.5807], ["Al", 0.8536, 0.0594, 0.3518], ["O", 0.7925, 0.5238, 0.5125], ["N", 0.5178, 0.1277, 0.751], ["O", 0.8886, 0.7765, 0.7673], ["Al", 0.7063, 0.6495, 0.7575], ["N", 0.2028, 0.016, 0.7487], ["Al", 0.1806, 0.4168, 0.5024], ["Al", 0.5619, 0.9583, 0.3733], ["Al", 0.4288, 0.2397, 0.3966], ["Al", 0.9708, 0.2901, 0.4065], ["Al", 0.0942, 0.5385, 0.8465], ["Al", 0.8062, 0.4501, 0.5796], ["Al", 0.0252, 0.8884, 0.7228], ["O", 0.9879, 0.4946, 0.3023], ["O", 0.9149, 0.7915, 0.2478], ["N", 0.1686, 0.8426, 0.4474], ["N", 0.0335, 0.5127, 0.7145], ["N", 0.8906, 0.4564, 0.8446], ["Al", 0.6977, 0.6325, 0.6334], ["Al", 0.8468, 0.467, 0.6965], ["N", 0.8851, 0.6456, 0.3643], ["Al", 0.7436, 0.3962, 0.4488], ["Al", 0.1274, 0.3624, 0.2862], ["O", 0.1514, 0.5671, 0.4989], ["Al", 0.9972, 0.5677, 0.3675], ["O", 0.1754, 0.6098, 0.3898], ["Al", 0.5572, 0.1701, 0.3199], ["Al", 0.9861, 0.8695, 0.6033], ["Al", 0.3929, 0.6194, 0.6249], ["N", 0.9053, 0.8467, 0.4634], ["N", 0.4649, 0.8175, 0.317], ["O", 0.9708, 0.0229, 0.7218], ["N", 0.061, 0.3626, 0.8623], ["N", 0.4643, 0.056, 0.3893], ["Al", 0.5039, 0.4987, 0.4449], ["O", 0.7481, 0.27, 0.7005], ["Al", 0.9134, 0.8047, 0.3928], ["Al", 0.8437, 0.313, 0.3265], ["N", 0.7387, 0.2517, 0.5848], ["Al", 0.5971, 0.8226, 0.6996], ["N", 0.5542, 0.3316, 0.8244], ["Al", 0.1888, 0.007, 0.8266], ["Al", 0.8788, 0.2754, 0.8368], ["Al", 0.2574, 0.9612, 0.3932], ["Al", 0.1913, 0.3364, 0.8309], ["O", 0.7142, 0.8947, 0.2563], ["Al", 0.9976, 0.1156, 0.5446], ["N", 0.2053, 0.3657, 0.7476], ["Al", 0.3313, 0.8618, 0.2855], ["N", 0.9858, 0.2557, 0.3315], ["N", 0.453, 0.3415, 0.2211], ["N", 0.4249, 0.2277, 0.5793], ["Al", 0.1936, 0.8164, 0.6522], ["N", 0.519, 0.5861, 0.7778], ["Al", 0.806, 0.1944, 0.5254], ["O", 0.6914, 0.7213, 0.6932], ["Al", 0.4977, 0.5811, 0.5442], ["Al", 0.5277, 0.4848, 0.8382], ["N", 0.6844, 0.2285, 0.4834], ["Al", 0.219, 0.709, 0.4519], ["Al", 0.4783, 0.6509, 0.3299], ["Al", 0.7868, 0.6937, 0.5093], ["O", 0.0401, 0.8722, 0.8586], ["O", 0.7314, 0.4856, 0.748], ["Al", 0.5713, 0.2022, 0.5498], ["O", 0.8227, 0.9412, 0.83], ["Al", 0.4064, 0.162, 0.2358], ["N", 0.1994, 0.0561, 0.2436], ["N", 0.2578, 0.6497, 0.804], ["O", 0.6289, 0.9347, 0.7559], ["O", 0.9839, 0.503, 0.592], ["N", 0.1456, 0.1548, 0.8169], ["Al", 0.6604, 0.9492, 0.8279], ["N", 0.8841, 0.3942, 0.402], ["O", 0.7036, 0.3508, 0.3156], ["N", 0.5023, 0.5261, 0.6133], ["Al", 0.3239, 0.8175, 0.8502], ["N", 0.2619, 0.7831, 0.5901], ["N", 0.0121, 0.2905, 0.5366], ["H", 0.4827, 0.3924, 0.1862], ["H", 0.8974, 0.7921, 0.21], ["H", 0.1615, 0.0975, 0.2166], ["H", 0.1471, 0.4149, 0.1917], ["H", 0.099, 0.752, 0.8848], ["H", 0.8825, 0.4621, 0.8852], ["H", 0.5182, 0.7983, 0.8992], ["H", 0.1622, 0.6899, 0.9288]]}, "structure_after_r2scan": {"lattice_angstrom": [[11.0, 0.0, 0.0], [-5.5, 9.526, 0.0], [0.0, 0.0, 25.228]], "sites_fractional": [["Mo", 0.1344, 0.6902, 0.0497], ["S", 0.7992, 0.3539, 0.9879], ["S", 0.8002, 0.3548, 0.112], ["Mo", 0.3003, 0.0225, 0.05], ["S", 0.9653, 0.688, 0.9879], ["S", 0.9666, 0.6888, 0.1117], ["Mo", 0.1322, 0.1881, 0.0494], ["S", 0.7994, 0.855, 0.9875], ["S", 0.8005, 0.8547, 0.1118], ["Mo", 0.2998, 0.5212, 0.0499], ["S", 0.9657, 0.1878, 0.9873], ["S", 0.9666, 0.1883, 0.112], ["Mo", 0.4674, 0.8555, 0.0509], ["S", 0.1332, 0.5194, 0.9886], ["S", 0.1328, 0.524, 0.1105], ["Mo", 0.4661, 0.3546, 0.0504], ["S", 0.1336, 0.0219, 0.9874], ["S", 0.132, 0.0214, 0.1112], ["Mo", 0.6337, 0.6882, 0.05], ["S", 0.2998, 0.3545, 0.9878], ["S", 0.2974, 0.354, 0.1115], ["Mo", 0.8004, 0.0217, 0.0501], ["S", 0.4666, 0.6882, 0.9888], ["S", 0.4668, 0.6874, 0.1124], ["Mo", 0.6331, 0.1877, 0.0502], ["S", 0.3044, 0.8592, 0.989], ["S", 0.3002, 0.8561, 0.1123], ["Mo", 0.7997, 0.521, 0.0499], ["S", 0.467, 0.1889, 0.988], ["S", 0.4662, 0.1869, 0.1122], ["Mo", 0.9661, 0.855, 0.0493], ["S", 0.6323, 0.5205, 0.988], ["S", 0.6346, 0.5226, 0.1117], ["Mo", 0.966, 0.3539, 0.0498], ["S", 0.6332, 0.0212, 0.9883], ["S", 0.6345, 0.022, 0.1125], ["Al", 0.5198, 0.1356, 0.8292], ["N", 0.4461, 0.5924, 0.4018], ["N", 0.7316, 0.4758, 0.6395], ["N", 0.9366, 0.109, 0.421], ["Al", 0.7505, 0.4729, 0.8233], ["Al", 0.7706, 0.782, 0.2845], ["Al", 0.7714, 0.1745, 0.6461], ["N", 0.4311, 0.2377, 0.3166], ["N", 0.404, 0.6536, 0.695], ["Al", 0.5062, 0.0952, 0.4638], ["N", 0.3129, 0.4591, 0.3137], ["N", 0.1893, 0.7515, 0.2379], ["Al", 0.2403, 0.0915, 0.3173], ["O", 0.8732, 0.8942, 0.3413], ["N", 0.1085, 0.4175, 0.2227], ["O", 0.2257, 0.5052, 0.596], ["N", 0.3636, 0.4268, 0.5047], ["Al", 0.5352, 0.7396, 0.4481], ["N", 0.0274, 0.7975, 0.662], ["Al", 0.0332, 0.3379, 0.7246], ["N", 0.3489, 0.9895, 0.8479], ["N", 0.6613, 0.8997, 0.4167], ["Al", 0.8741, 0.7975, 0.8384], ["N", 0.806, 0.0145, 0.5289], ["N", 0.156, 0.698, 0.8885], ["N", 0.6884, 0.1264, 0.8369], ["Al", 0.6143, 0.9642, 0.2727], ["N", 0.6206, 0.6512, 0.4861], ["Al", 0.4157, 0.631, 0.8222], ["N", 0.7234, 0.974, 0.649], ["Al", 0.7101, 0.8787, 0.5817], ["Al", 0.2653, 0.4967, 0.3823], ["Al", 0.0984, 0.568, 0.2435], ["Al", 0.0436, 0.3682, 0.6038], ["O", 0.3685, 0.4664, 0.8592], ["Al", 0.1231, 0.1621, 0.432], ["O", 0.0073, 0.0372, 0.6081], ["Al", 0.1044, 0.9294, 0.4888], ["N", 0.4615, 0.013, 0.533], ["N", 0.9694, 0.2451, 0.6568], ["N", 0.9005, 0.2007, 0.7709], ["O", 0.1592, 0.3597, 0.4297], ["N", 0.6093, 0.4193, 0.4075], ["Al", 0.2376, 0.2, 0.7467], ["Al", 0.3408, 0.2461, 0.5185], ["O", 0.4032, 0.7734, 0.4753], ["Al", 0.7109, 0.5069, 0.3454], ["Al", 0.2307, 0.6389, 0.7315], ["Al", 0.1568, 0.6136, 0.5669], ["Al", 0.5531, 0.3074, 0.7488], ["N", 0.1434, 0.1196, 0.5007], ["N", 0.4894, 0.044, 0.259], ["Al", 0.7004, 0.1314, 0.7567], ["N", 0.5012, 0.8028, 0.8605], ["Al", 0.9213, 0.0615, 0.6634], ["Al", 0.4964, 0.3552, 0.6352], ["N", 0.8041, 0.7623, 0.5794], ["Al", 0.3551, 0.0011, 0.7217], ["N", 0.425, 0.3275, 0.7069], ["O", 0.1339, 0.9147, 0.5574], ["Al", 0.4553, 0.4131, 0.2848], ["N", 0.4213, 0.201, 0.4666], ["N", 0.2163, 0.9076, 0.3239], ["Al", 0.1105, 0.8545, 0.2608], ["Al", 0.8141, 0.9555, 0.4601], ["Al", 0.4247, 0.8366, 0.5454], ["N", 0.2185, 0.111, 0.3875], ["N", 0.7258, 0.6177, 0.8446], ["N", 0.5154, 0.748, 0.5726], ["N", 0.621, 0.5981, 0.3051], ["N", 0.7109, 0.0972, 0.3285], ["Al", 0.3953, 0.4858, 0.7251], ["Al", 0.9634, 0.079, 0.79], ["O", 0.3299, 0.003, 0.6504], ["O", 0.2759, 0.8119, 0.7146], ["Al", 0.3242, 0.0065, 0.5805], ["Al", 0.8589, 0.056, 0.3523], ["O", 0.799, 0.5211, 0.5125], ["N", 0.5237, 0.126, 0.7519], ["O", 0.8938, 0.7735, 0.7679], ["Al", 0.7115, 0.6471, 0.7576], ["N", 0.2083, 0.0137, 0.7496], ["Al", 0.1877, 0.4143, 0.5028], ["Al", 0.568, 0.9549, 0.3735], ["Al", 0.436, 0.2364, 0.3957], ["Al", 0.9782, 0.2879, 0.4067], ["Al", 0.0971, 0.5354, 0.8459], ["Al", 0.8123, 0.4476, 0.5797], ["Al", 0.0311, 0.8856, 0.7233], ["O", 0.9999, 0.4918, 0.3021], ["O", 0.9193, 0.784, 0.248], ["N", 0.1755, 0.8389, 0.4475], ["N", 0.039, 0.5098, 0.7142], ["N", 0.894, 0.4515, 0.8433], ["Al", 0.7039, 0.6291, 0.6333], ["Al", 0.8512, 0.4627, 0.6971], ["N", 0.8926, 0.6433, 0.3629], ["Al", 0.7496, 0.3932, 0.4487], ["Al", 0.1324, 0.3617, 0.2866], ["O", 0.1605, 0.5658, 0.4995], ["Al", 0.0049, 0.5657, 0.3673], ["O", 0.1829, 0.6076, 0.3901], ["Al", 0.5654, 0.167, 0.3199], ["Al", 0.992, 0.866, 0.6035], ["Al", 0.4004, 0.6157, 0.6252], ["N", 0.9118, 0.8434, 0.4624], ["N", 0.4709, 0.8155, 0.3172], ["O", 0.9757, 0.0194, 0.7224], ["N", 0.0656, 0.3607, 0.864], ["N", 0.4711, 0.0544, 0.3894], ["Al", 0.5098, 0.493, 0.4451], ["O", 0.7548, 0.2663, 0.7009], ["Al", 0.9189, 0.8015, 0.3917], ["Al", 0.8505, 0.3098, 0.3268], ["N", 0.7463, 0.2488, 0.5849], ["Al", 0.6028, 0.8197, 0.7], ["N", 0.5579, 0.3288, 0.8249], ["Al", 0.1936, 0.0052, 0.8275], ["Al", 0.8834, 0.271, 0.8373], ["Al", 0.2643, 0.9567, 0.3932], ["Al", 0.1957, 0.3339, 0.8319], ["O", 0.7172, 0.8908, 0.2549], ["Al", 0.0042, 0.112, 0.5446], ["N", 0.211, 0.3628, 0.7487], ["Al", 0.3382, 0.8602, 0.2852], ["N", 0.9908, 0.2514, 0.3313], ["N", 0.4531, 0.3373, 0.2206], ["N", 0.4319, 0.2236, 0.5795], ["Al", 0.2002, 0.8143, 0.6527], ["N", 0.5247, 0.5841, 0.7785], ["Al", 0.8131, 0.1918, 0.5253], ["O", 0.6966, 0.7177, 0.6932], ["Al", 0.5041, 0.5781, 0.5441], ["Al", 0.5329, 0.4829, 0.8387], ["N", 0.6912, 0.2262, 0.4836], ["Al", 0.2271, 0.7064, 0.4522], ["Al", 0.4849, 0.6487, 0.3299], ["Al", 0.7936, 0.6908, 0.5092], ["O", 0.044, 0.8705, 0.8596], ["O", 0.7357, 0.4826, 0.7483], ["Al", 0.5778, 0.1978, 0.5509], ["O", 0.8265, 0.9376, 0.8308], ["Al", 0.411, 0.1606, 0.2385], ["N", 0.2031, 0.0516, 0.2444], ["N", 0.2616, 0.6471, 0.8042], ["O", 0.6332, 0.9311, 0.7564], ["O", 0.99, 0.5007, 0.5911], ["N", 0.15, 0.1524, 0.8177], ["Al", 0.6644, 0.9455, 0.8282], ["N", 0.8902, 0.3909, 0.4012], ["O", 0.7113, 0.3478, 0.3144], ["N", 0.5092, 0.5231, 0.6131], ["Al", 0.3273, 0.8146, 0.8502], ["N", 0.2693, 0.784, 0.5898], ["N", 0.0189, 0.2875, 0.5365], ["H", 0.4727, 0.3846, 0.1851], ["H", 0.8975, 0.7561, 0.2112], ["H", 0.1646, 0.0938, 0.2181], ["H", 0.1745, 0.4256, 0.1933], ["H", 0.1015, 0.7515, 0.8822], ["H", 0.8853, 0.4564, 0.8838], ["H", 0.5223, 0.7949, 0.8993], ["H", 0.1555, 0.6856, 0.9281]]}, "definitions": "The barrier for holes is the channel's valence edge less the insulator's, and that for electrons is the insulator's conduction edge less the channel's. By our own rule, the glass's valence edge passes over one filled level for every 20 anions, which in oxides usually puts it 0.2 to 0.7 eV under the highest, and with nitrogen can put it further. Its conduction edge passes over up to as many empty levels that are spread over fewer than ten atoms.", "run_times": ["r²SCAN and HSE06 on the channel in our DFT code, 2 runs (3 to 12 atoms): 8 to 30 s each on 16 vCPUs (AMD EPYC, Intel Xeon).", "melt, quench and vibrations of the glass with PET-MAD, 6 runs (135 atoms): 2,981 to 3,969 s each on 4 vCPUs (AMD EPYC).", "r²SCAN relaxation of the glass in our DFT code, 6 runs (135 atoms): 101 to 313 s each on 16 vCPUs (AMD EPYC, Intel Xeon).", "levels of the glass in our DFT code, once with HSE06 and twice with dielectric-dependent PBE0, 6 runs (135 atoms): 125 to 267 s each on 16 vCPUs (AMD EPYC).", "melt and quench of the film with PET-MAD, 16 runs (163 atoms): 945 to 3,179 s each on 4 vCPUs (AMD EPYC, Intel Xeon).", "relaxation of the sheet on the film with PET-MAD and D3, 16 runs (199 atoms): 350 to 1,351 s each on 4 vCPUs (AMD EPYC, Intel Xeon).", "r²SCAN+rVV10 relaxation of the stack in our DFT code, 16 runs (199 atoms): 61 to 206 s each on 16 vCPUs (AMD EPYC, Intel Xeon)."]}